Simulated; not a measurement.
{"formula": "Ca5TeSe4", "space_group": "I4/m", "property": "large polarons", "method": {"name": "r²SCAN+rVV10, by Fröhlich's model and Feynman's solution of it, from the band masses, the Born charges and the vibrations at Γ, with the response to a field in r²SCAN", "program": "dft", "known_error": "In our tests on six simple semiconductors and halides, the electrons' coupling lay within 20% of the value that follows from measurements in five (listed by Devreese, arXiv:cond-mat/0004497) and was half of it in CuCl (whose measured phonon we took from memory), and holes, edges of d or f bands and compounds of Pb, Bi or Po weren't tested."}, "notes": ["Spin–orbit coupling is left out. Where an edge is made of the levels of Te or Se, other than s levels, it can change that carrier's mass severalfold, and the other values change with the mass.", "Masses are in electron masses, at the polar phonons' energy from each band edge, and α is the Fröhlich coupling. The model leaves out short-range forces, which can trap a carrier whatever its α.", "Here k is in the reciprocal vectors of the cell that is given.", "The remaining notes are on the crystal's structure and ground state.", "The gap in r²SCAN+rVV10 is typically 20 to 30% too narrow, by our tests.", "With spin–orbit coupling a gap in r²SCAN+rVV10 is usually too narrow, so it needn't be nearer the real one than the gap without."], "structure": {"cell": {"a": 9.48, "c": 6.014}, "sites": [["Ca", "2a", 0, 0, 0], ["Ca", "8h", 0.1897, 0.3952, 0], ["Te", "2b", 0, 0, 0.5], ["Se", "8h", 0.1026, 0.6991, 0]], "relaxed_in": "r²SCAN+rVV10", "starting_structure": "a calculated one from the Alexandria database"}, "values": {"electron_frohlich_coupling": null, "electron_polaron_binding_meV": null, "electron_polaron_mass_m_e": null, "hole_frohlich_coupling": 1.59, "hole_polaron_binding_meV": 51, "hole_polaron_mass_m_e": 0.94, "mean_longitudinal_polar_phonon_meV": 31}, "ground_state": {"method": "r²SCAN+rVV10", "program": "dft", "energy_above_hull_meV_per_atom": 20, "magnetic_order": "none"}, "notes_on_the_results": {"notes": ["ε∞ is 5.29 and ε₀ is 11.3, and 1/ε∞ − 1/ε₀, as a mean over directions, is 0.100. The longitudinal polar modes that screen most lie between 27 and 33 meV.", "Electrons, at the zone-boundary point k = (0.5, 0.5, 0): the conductivity mass is 0.30, and α uses ⟨√m⟩² = 0.43. Summed over the polar modes, α is 1.38, and with a mean phonon of 31 meV the length √(ħ/2mω) is 16.8 Å. The polaron is bound by 43.8 meV, and its mass is 0.40. With the band's anisotropy, the coupling adds to the polaron's mass, to first order, as α = 1.57 would in a round band. By direction and band, the masses run from about 0.28 to 1.3 or more, so one mass stands for them only roughly. The conductivity mass and the polaron's mass are unsure, since they depend on how the band is interpolated and averaged between the calculated directions. None of these numbers for the electrons counts as a value, since their band is so far from a parabola that the conductivity mass may be far too light, and since in r²SCAN+rVV10 another valley at the zone-boundary point k = (1, 0, 0), or a flat stretch of the band, lies within 0.05 eV of their edge, and the model leaves that out.", "Holes, at Γ: the conductivity mass is 0.69, and α uses ⟨√m⟩² = 0.57, over 3 bands. Summed over the polar modes, α is 1.59, and with a mean phonon of 31 meV the length √(ħ/2mω) is 14.6 Å. The polaron is bound by 50.5 meV, and its mass is 0.94. The bands' mixing, which is left out, would make the polaron heavier. By direction and band, the masses run from about 0.19 to 0.99 or more, so one mass stands for them only roughly.", "Each band within 0.12 eV of an edge is calculated out to 0.4 Å⁻¹ from it, and interpolated smoothly between the calculated directions. The conductivity mass is from the carriers' mean squared speed in those bands, by Boltzmann's weights. Their kT is set to two fifths of the phonons' energy, so that a parabolic band's current would be carried at that energy.", "For the coupling and the range of masses, a band is taken as a parabola in each direction, which understates α and the polaron's mass where it flattens further out. Where it doesn't reach the phonons' energy, the parabola is fitted where it comes nearest to that, and is rough. In the coupling, a split-off band counts by its Boltzmann factor at 300 K, or is left out if it's over 0.04 eV away and flat in some direction. A polaron's mass is the conductivity mass times the factor that Feynman's whole solution gives for the ellipsoid that best fits its band."]}, "run_times": {"this_property": ["r²SCAN+rVV10 finite-difference Γ-point phonons with their ground state (10 atoms, 48 k-points): 64 s on 16 vCPUs (Intel Xeon).", "r²SCAN DFPT permittivity and Born charges with their ground state (10 atoms, 48 k-points, further k-points of its own for the field's response): 19 s on 16 vCPUs (AMD EPYC).", "r²SCAN+rVV10 single point with band energies (10 atoms, 32 k-points, bands at 91 k-points): 11 s on 16 vCPUs (Intel Xeon).", "r²SCAN+rVV10 single point with band energies, 3 runs (10 atoms, 32 k-points): from 13 s (bands at 3 k-points) to 26 s (bands at 49 k-points) on 4 vCPUs (Intel Xeon), summing to 56 s.", "Together these used 29 vCPU-minutes."]}}